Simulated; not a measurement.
{"formula": "TbNiGa", "space_group": "Pnma", "property": "plasma frequency and Fermi velocity", "method": {"name": "r²SCAN", "program": "Our DFT code and BoltzTraP2 26.3.1", "known_error": "In our tests on 28 metals, its plasma frequencies missed the measured ones by 13% in the median and were mostly too high, most of all in the magnets Fe and FeSn, at 1.7 and 2.6 times the measured."}, "notes": ["BoltzTraP2 interpolated the bands from 1127 irreducible k-points. The sums over the Fermi surface are at 300 K, without spin–orbit coupling. The plasma frequency is Drude's, unscreened. All electrons are taken to have one mean free path λ, which isn't calculated. Correlations that make electrons heavier are left out.", "The remaining notes are on the crystal's structure and ground state.", "Tb is calculated as trivalent, with its 4f electrons held in the core, so their moment and levels are left out. Its PAW file is pslibrary's, regenerated with an added f projector that was set by agreement with VASP."], "caution": "The crystal's structure or ground state is in some doubt; see the notes after the results.", "values": {"plasma_frequency_eV": 3.4, "rms_fermi_velocity_1e5_m_per_s": 3.67, "resistivity_times_mean_free_path_1e-16_ohm_m2": 16.8, "lowest_plasma_frequency_eV": 2.85, "highest_plasma_frequency_eV": 3.84, "resistivity_times_mean_free_path_along_best_axis_1e-16_ohm_m2": 13.6, "resistivity_times_mean_free_path_along_worst_axis_1e-16_ohm_m2": 22.8}, "structure": {"cell": {"a": 6.873, "b": 4.297, "c": 7.222}, "sites": [["Tb", "4c", 0.0205, 0.25, 0.1959], ["Ni", "4c", 0.2952, 0.25, 0.9081], ["Ga", "4c", 0.1765, 0.25, 0.5805]], "relaxed_in": "r²SCAN", "starting_structure": "a calculated one from the Materials Project"}, "ground_state": {"method": "r²SCAN", "program": "our DFT code", "energy_above_hull_meV_per_atom": 0, "magnetic_order_without_4f_moments": "none"}, "notes_on_the_results": {"notes": ["The plasma frequency is 3.84 eV along b, 3.44 along a and 2.85 along c, with a root mean square of 3.40. On their own k-mesh, these sums have 0.58 states per eV and atom at the Fermi level.", "The resistivity times λ is 13.6 × 10⁻¹⁶ Ω m² along b, 16.4 along a and 22.8 along c, with a harmonic mean of 16.8.", "The remaining notes are on the crystal's structure and ground state.", "Learned potentials relaxed some other structures of this formula and put them higher, and DFT didn't calculate them, so one may still be lower."]}, "run_times": {"this_property": ["Our DFT code, r²SCAN single point with band energies, 7 runs (12 atoms, 224 k-points): from 12 s (bands at 168 k-points) to 44 s (bands at 1,127 k-points) on 16 vCPUs (AMD EPYC), summing to 2.6 min.", "BoltzTraP2, band interpolation and Boltzmann transport, 4 runs (12 atoms, 8 bands): from 3 s (72 irreducible k-points) to 9 s (1,127 irreducible k-points) on 4 vCPUs (AMD EPYC), summing to 22 s.", "Together these used 43 vCPU-minutes."]}}